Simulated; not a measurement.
{"formula": "CuZnF6", "space_group": "R-3", "property": "optical response and colour of a metal", "method": {"name": "r²SCAN", "program": "dft", "known_error": "In our tests on 21 metals, its reflectance near 633 nm missed the measured one by 4 percentage points in the median, but by 19 to 28 in copper, TiN and AuAl₂, and in an earlier test by 38 in VN."}, "notes": ["The spectrum is that of independent particles, without local fields or spin–orbit coupling. The free electrons' damping isn't calculated, but taken as 0.1 eV. The transitions between bands are smeared by 0.1 eV, and their lifetimes, which would smooth peaks and dips, are left out.", "A reflectance is a flat surface's at normal incidence, and the colour is that of its mirror reflection in daylight. They and ε are means over polarisations. The film is free-standing and has that mean ε, and the sunlight is AM1.5G. The sphere is far smaller than the wavelength, and a value for a range is a mean over photon energy. The dip is the lowest clear local minimum from 390 to 750 nm, and its place is only rough.", "These are the figures of the magnetic order that is given, and can change much with that order. The plasma energy and colour can be far off if the moments are false.", "The lowest plasmon is taken as the first energy at which ε₁ rises through zero with an ε₂ under 2, or under 5 if that zero is sharp. The strongest peak of energy loss can lie far higher.", "The remaining notes are on the crystal's structure and ground state.", "Without a U, r²SCAN can turn an insulating oxide or halide with moments into a metal.", "r²SCAN can give a metal moments that are too large, or that the real one lacks, and can choose the wrong order."], "caution": "The crystal's structure or ground state is in some doubt; see the notes after the results.", "structure": {"cell": {"a": 4.955, "c": 13.111}, "sites": [["Cu", "3a", 0, 0, 0], ["Zn", "3b", 0, 0, 0.5], ["F", "18f", 0.0121, 0.3862, 0.7477]], "relaxed_in": "r²SCAN", "starting_structure": "a calculated one from the Alexandria database"}, "values": {"unscreened_plasma_energy_of_free_electrons_eV": 1.96, "least_unscreened_plasma_energy_over_polarisations_eV": 1.86, "polarisation_of_plasmon_and_onset": "along c", "lowest_plasmon_eV": 1.17, "interband_onset_eV": null, "width_of_clear_window_above_plasmon_eV": 0.0, "reflectance_percent": {"450 nm": 34, "550 nm": 35, "633 nm": 37, "650 nm": 36}, "permittivity_at_633_nm": {"ε1": 1.9, "ε2": 9.3}, "dip_in_reflectance": {"wavelength_nm": 480, "reflectance_percent": 31}, "interband_ε2": {"0.5 eV": 6.0, "0.75 eV": 4.6, "1 eV": 3.1, "1.25 eV": 1.8, "1.5 eV": 2.0, "2 eV": 8.4, "3 eV": 2.8, "5 eV": 0.88}, "colour_CIELAB": {"L*": 66, "a*": 0, "b*": 1, "C*": 1}, "sunlight_absorbed_by_an_opaque_piece_percent": 70, "daylight_through_a_10_nm_film_percent": 53, "width_of_hyperbolic_range_eV": 0.0, "absorption_of_a_small_sphere_in_water_um2_per_um3": {"400 to 700 nm": 38, "700 to 1350 nm": 9.8}, "mean_interband_ε2_from_800_to_2500_nm": 3.1}, "ground_state": {"method": "r²SCAN", "program": "dft", "energy_above_hull_meV_per_atom": 33, "magnetic_order": "ferromagnetic"}, "notes_on_the_results": {"notes": ["The free electrons' plasma energy is 1.96 eV (1.9 across c and 2.2 along c). The plasmon is given for light polarised along c, where the crystal conducts best. With the transitions between bands, the lowest plasmon lies at 1.17 eV, where that polarisation's ε₁ rises through zero and ε₂, with the free electrons' part, is 1.7. By axis, the lowest plasmons are: 3.25 eV (a zero at 1.06 eV is too damped) across c and 1.17 eV along c.", "Up to 8 eV, the mean ε₂ of the transitions between bands has local peaks of 9.7 at 1.9 eV, 3.1 at 3.7 eV and 0.93 at 4.9 eV. For light polarised along c, the ε₂ of the transitions between bands is already over 1 at 0.3 eV, the lowest energy that is looked at, so no onset is given. But it falls under 1 higher up. Counting only energies below 5 eV, it stays there longest from 4.06 eV, and that stretch ends at 15.47 eV. It is over 1 at the plasmon, so no clear window, in which it would stay under 1, opens there.", "At 633 nm, depending on the polarisation, it reflects 35% across c and 42% along c, a contrast of 7 points.", "Between 0.5 and 5 eV, a small sphere of it in water absorbs with its most prominent peak at 3.92 eV, where its cross-section for each volume is 87 μm² per μm³ and ε is −1.3 + 1.6i. The sphere's plasmon needs ε₁ near −3.5 and a small ε₂.", "From 2.01 eV to 2.37 eV, ε₁ is negative for one polarisation and positive for another, and that is the widest of several such stretches. But to count as hyperbolic it has to be larger in size than ε₂ in both, and no such range is 0.05 eV wide. Within that stretch it comes nearest at 2.25 eV, where ε is 1.0 + 6.5i across c and −1.0 + 6.8i along c.", "The remaining notes are on the crystal's structure and ground state.", "The Cu ions lie on a symmetry axis and, by a rough count from the net moment, may have their d level partly filled, and no run started from a Jahn–Teller distortion that alternates from ion to ion. So r²SCAN could have missed a gap that needs such a distortion, or an order of the orbitals or charges."]}, "run_times": {"this_property": ["r²SCAN single point with independent-particle optics (8 atoms, 10×10×10 k-mesh, 31 empty bands, spin-polarised): 7.3 min on 16 vCPUs (AMD EPYC)."]}}